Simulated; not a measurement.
{"material": "amorphous SiO₂/largely crystalline HfO₂ with an oxide layer of 50% Sn and 50% Sr", "family": "dipole layers between amorphous silica and largely crystalline hafnia", "design": {"dopant": "Sr", "codopant": "Sn", "share": 50}, "added_cations_1e14_per_cm2": {"Sn": 3.63, "Sr": 3.63}, "method": "Learned potentials made this structure. NEP89 quenched the two films, and PET-MAD relaxed them, and then, with every mass set to 25 u, melted the middle of the stack at 5000 K, held it at 3200 K for 4.5 ps, cooled it to 1400 K in 9 ps and then to 100 K, and relaxed it. r²SCAN at 500 eV (PAW, Γ point, dipole correction) then relaxed it for up to 12 steps, towards 0.12 eV/Å. Atoms tagged 0 stayed where the potentials put them, and those tagged 2 moved as one body. The undoped stacks' and crystalline oxides' values were calculated beforehand in the DFT code, with the same PAW files. A threshold shift is the vacuum step of a blank, which is the same stack with a layer of HfO₂, less this stack's.", "check_against_measurements": "This method missed its check: for six elements, differences between mean shifts were 0.32 V off, where 0.25 was allowed and predicting no change gives 0.44. That supports a large change's direction, and not its size. The other quantities are unchecked. No measured shift was compared for Sn. Measured with Sr alone, in other stacks: the most negative of five caps of unknown dose (Kirsch et al., Applied Physics Letters, 2008), whose shifts were 0.25 to 0.6 V in size (Sivasubramani et al., VLSI Symposium 2007).", "limits": "There is no silicon channel, gate metal or fixed charge, and the layer was put at the interface by hand. The potentials have no explicit long-range electrostatics. PET-MAD's energies favour large dipoles more than r²SCAN's do, so it probably exaggerates differences between layers. The slab's free faces can set its gap. The melt's height is fixed by an assumed volume for each oxide, which the added thickness mostly repeats.", "note": "This is one small glass. Its step scatters from glass to glass by 0.6 to 1.2 V, depending on the layer, so only the mean of many is a prediction. A state's shares are as the DFT code divides it among the atoms, and another division would give other shares.", "zero_of_the_shifts": "The blank only adds HfO₂ to HfO₂, which should shift nothing, yet its vacuum step lies 0.26 ± 0.05 V from that of the stack with no layer, for an unknown cause. So the zero of these shifts is unsure by about that much, and those from the blank were mostly more negative than the measured ones.", "threshold_shift_of_all_cells_V": {"mean": -0.624, "standard_error": 0.077, "cells": 123, "mean_from_the_stack_with_no_layer": -0.378}, "r2SCAN": {"vacuum_step_hafnia_less_silica_eV": -0.376, "slab_gap_eV": 3.065, "highest_filled_state_shares": {"O": 0.95, "Si": 0.0, "Hf": 0.01, "Sr": 0.02, "Sn": 0.02}, "lowest_empty_state_shares": {"O": 0.62, "Si": 0.03, "Hf": 0.05, "Sr": 0.05, "Sn": 0.26}, "threshold_shift_V": -0.508, "largest_force_left_eV_per_angstrom": 0.11, "dopants": {"Sn": {"effective_coordination_number": 4.87, "oxygen_bond_angstrom": 2.027, "share_of_its_oxygens_on_Si": 0.11, "share_of_its_oxygens_on_Hf": 0.67}, "Sr": {"effective_coordination_number": 4.38, "oxygen_bond_angstrom": 2.47, "share_of_its_oxygens_on_Si": 0.27, "share_of_its_oxygens_on_Hf": 0.53}}, "Si_O_Si_bridges": 46, "oxygens_on_one_Si": 4, "O_O_bonds": 0}, "structure_from_the_learned_potentials": {"cell_angstrom": [10.5, 10.5, 29.0], "elements": "O Si O O O O Si O O O Si O O Si O O Si Si Si O O Si O O O Si Si O Si O O O Si O O Si Si O O Si O Si O Si O O O O Si Si O O Si O O Si O O Si O O O O O O O Si O O O Si O O O Hf O O O O O Hf O O Hf O O Hf O O O Hf O O O Hf O O O Hf O Hf O O O O O O O O O O O Hf O O Hf Hf Hf O O Hf O O Hf Hf Hf Hf Hf Hf Hf O O O Hf Hf Hf O O O O O O Hf O O O Sr O Sr Sr O O Sn O Sn O O O Sn Sn O O Sr O", "tags": "01001000101100110111010010110011010010011000100000010010000101110110111111221222111211221221211221211122211212222211212222212122211111112111121211111111111111111111", "positions_angstrom": [[7.891, 5.193, 6.259], [9.258, 1.791, 10.303], [6.822, 0.282, 7.988], [1.609, 0.13, 7.939], [1.725, 1.642, 10.255], [0.536, 1.276, 5.817], [8.693, 3.921, 6.923], [8.406, 7.182, 7.96], [3.868, 8.866, 12.01], [0.491, 7.145, 7.852], [8.883, 4.664, 10.028], [7.751, 1.878, 9.789], [2.058, 3.404, 5.309], [9.74, 7.282, 8.898], [9.791, 6.044, 10.043], [7.238, 9.205, 9.888], [4.563, 2.6, 8.197], [2.634, 7.914, 11.47], [3.414, 4.992, 11.368], [7.423, 5.055, 10.583], [5.439, 8.671, 7.692], [8.62, 9.389, 10.734], [3.94, 5.146, 5.17], [1.858, 6.798, 5.579], [3.128, 5.174, 9.777], [4.308, 0.776, 5.868], [6.088, 5.92, 10.9], [1.217, 8.419, 11.912], [6.03, 9.64, 8.842], [7.02, 7.79, 5.786], [6.017, 10.494, 12.18], [3.661, 0.995, 11.817], [7.302, 1.797, 8.254], [9.713, 8.641, 9.77], [4.41, 7.724, 5.424], [0.564, 7.515, 6.256], [7.487, 7.628, 13.031], [9.622, 7.086, 5.628], [4.414, 2.258, 5.12], [3.079, 2.2, 10.939], [10.115, 1.472, 8.975], [1.221, 1.483, 8.741], [6.127, 2.892, 8.295], [3.434, 6.524, 5.906], [5.013, 4.941, 11.637], [3.928, 3.719, 7.243], [5.436, 10.142, 5.511], [4.317, 1.161, 7.46], [8.194, 6.815, 6.379], [3.628, 3.622, 5.654], [8.135, 2.38, 6.97], [2.771, 6.312, 12.105], [0.884, 2.815, 6.238], [3.536, 6.479, 7.516], [6.388, 3.691, 16.434], [1.424, 10.497, 6.317], [8.848, 4.271, 8.483], [2.868, 0.084, 5.581], [5.616, 8.594, 6.075], [9.531, 3.353, 10.843], [0.703, 9.109, 5.998], [6.408, 7.141, 11.899], [2.785, 3.554, 11.806], [4.847, 10.117, 9.846], [10.112, 3.799, 6.149], [4.037, 2.566, 9.705], [3.756, 6.522, 9.1], [1.507, 2.741, 7.754], [5.346, 6.505, 9.557], [9.242, 0.389, 11.166], [4.61, 10.205, 11.465], [2.974, 7.733, 9.857], [6.67, 8.638, 20.109], [6.62, 6.071, 20.151], [10.15, 0.618, 22.351], [8.402, 10.002, 22.064], [10.142, 0.934, 20.232], [6.65, 9.68, 23.876], [8.401, 7.278, 21.872], [8.398, 2.029, 21.864], [10.087, 4.92, 18.355], [6.694, 3.376, 19.937], [8.328, 8.957, 18.207], [4.899, 8.532, 23.453], [10.2, 6.208, 20.145], [10.116, 8.727, 19.901], [1.399, 8.534, 23.456], [1.398, 4.756, 22.066], [0.9, 7.769, 14.692], [4.899, 10.003, 22.061], [8.399, 3.279, 23.45], [0.655, 1.599, 18.021], [8.4, 4.753, 22.064], [10.492, 4.202, 16.482], [8.434, 7.496, 19.711], [3.151, 1.987, 23.82], [3.154, 7.238, 23.829], [4.952, 6.176, 18.059], [6.65, 5.867, 22.355], [3.334, 8.643, 19.764], [10.036, 10.248, 18.387], [8.307, 1.004, 18.185], [4.897, 4.755, 22.065], [6.646, 7.239, 23.824], [6.648, 1.987, 23.818], [3.186, 3.42, 20.108], [1.475, 9.438, 18.445], [4.896, 7.28, 21.869], [3.128, 6.16, 20.124], [4.897, 2.029, 21.864], [10.146, 1.986, 23.823], [1.399, 10.004, 22.063], [3.149, 0.618, 22.349], [1.396, 7.282, 21.874], [5.442, 0.939, 15.287], [8.464, 2.325, 19.762], [8.401, 8.532, 23.455], [3.279, 4.826, 18.591], [3.148, 9.68, 23.876], [1.396, 2.031, 21.866], [4.898, 3.279, 23.45], [10.151, 9.678, 23.88], [10.147, 7.236, 23.832], [1.405, 7.753, 19.778], [10.149, 5.869, 22.358], [1.326, 2.395, 19.787], [1.398, 3.282, 23.452], [6.651, 0.616, 22.348], [3.148, 5.87, 22.357], [6.769, 10.125, 18.699], [1.162, 6.754, 17.958], [3.162, 0.882, 19.992], [6.654, 0.868, 20.284], [6.708, 4.72, 18.382], [4.997, 7.492, 19.7], [4.878, 2.215, 19.836], [6.648, 4.428, 23.878], [1.483, 4.031, 18.469], [8.333, 6.153, 18.167], [8.455, 3.664, 18.158], [3.058, 1.323, 16.905], [10.149, 4.427, 23.88], [3.435, 10.109, 18.149], [3.147, 4.428, 23.88], [3.199, 3.878, 16.39], [5.23, 8.948, 18.022], [5.065, 7.57, 15.978], [10.356, 9.706, 16.457], [0.154, 6.474, 12.988], [8.682, 2.632, 15.842], [8.354, 6.467, 13.621], [3.125, 8.797, 16.539], [4.78, 2.442, 16.494], [0.555, 1.845, 14.94], [6.648, 0.068, 14.028], [8.388, 0.789, 14.259], [4.854, 3.62, 18.359], [5.23, 1.027, 18.15], [1.466, 2.706, 16.413], [1.213, 8.239, 16.518], [6.652, 8.519, 14.19], [10.115, 3.52, 19.997], [0.071, 10.218, 13.951], [8.497, 8.698, 12.211]]}, "structure_after_r2SCAN": {"cell_angstrom": [10.5, 10.5, 29.0], "elements": "O Si O O O O Si O O O Si O O Si O O Si Si Si O O Si O O O Si Si O Si O O O Si O O Si Si O O Si O Si O Si O O O O Si Si O O Si O O Si O O Si O O O O O O O Si O O O Si O O O Hf O O O O O Hf O O Hf O O Hf O O O Hf O O O Hf O O O Hf O Hf O O O O O O O O O O O Hf O O Hf Hf Hf O O Hf O O Hf Hf Hf Hf Hf Hf Hf O O O Hf Hf Hf O O O O O O Hf O O O Sr O Sr Sr O O Sn O Sn O O O Sn Sn O O Sr O", "tags": "01001000101100110111010010110011010010011000100000010010000101110110111111221222111211221221211221211122211212222211212222212122211111112111121211111111111111111111", "positions_angstrom": [[7.891, 5.193, 6.259], [9.264, 1.788, 10.298], [6.822, 0.282, 7.988], [1.609, 0.13, 7.939], [1.753, 1.578, 10.253], [0.536, 1.276, 5.817], [8.693, 3.921, 6.923], [8.406, 7.182, 7.96], [3.863, 8.81, 12.01], [0.491, 7.145, 7.852], [8.92, 4.65, 10.024], [7.76, 1.905, 9.782], [2.058, 3.404, 5.309], [9.74, 7.282, 8.898], [9.798, 6.045, 10.031], [7.256, 9.178, 9.844], [4.563, 2.6, 8.197], [2.67, 7.813, 11.471], [3.475, 4.892, 11.325], [7.446, 4.967, 10.553], [5.439, 8.671, 7.692], [8.639, 9.38, 10.68], [3.94, 5.146, 5.17], [1.858, 6.798, 5.579], [3.166, 5.097, 9.741], [4.308, 0.776, 5.868], [6.124, 5.828, 10.869], [1.224, 8.226, 11.921], [6.03, 9.64, 8.842], [7.02, 7.79, 5.786], [6.097, 10.333, 12.145], [3.736, 0.942, 11.822], [7.302, 1.797, 8.254], [9.746, 8.668, 9.714], [4.41, 7.724, 5.424], [0.564, 7.515, 6.256], [7.666, 7.475, 12.919], [9.622, 7.086, 5.628], [4.414, 2.258, 5.12], [3.112, 2.118, 10.943], [10.118, 1.492, 8.964], [1.221, 1.483, 8.741], [6.127, 2.892, 8.295], [3.434, 6.524, 5.906], [5.069, 4.818, 11.59], [3.928, 3.719, 7.243], [5.436, 10.142, 5.511], [4.317, 1.161, 7.46], [8.194, 6.815, 6.379], [3.628, 3.622, 5.654], [8.135, 2.38, 6.97], [2.881, 6.22, 12.059], [0.884, 2.815, 6.238], [3.536, 6.479, 7.516], [6.956, 3.218, 16.329], [1.424, 10.497, 6.317], [8.848, 4.271, 8.483], [2.868, 0.084, 5.581], [5.616, 8.594, 6.075], [9.576, 3.343, 10.84], [0.703, 9.109, 5.998], [6.486, 7.021, 11.877], [2.807, 3.484, 11.792], [4.849, 10.074, 9.855], [10.112, 3.799, 6.149], [4.05, 2.523, 9.705], [3.778, 6.467, 9.093], [1.507, 2.741, 7.754], [5.37, 6.432, 9.542], [9.231, 0.378, 11.127], [4.656, 10.127, 11.486], [3.0, 7.667, 9.855], [7.24, 8.132, 19.951], [7.195, 5.566, 19.985], [10.733, 0.097, 22.186], [8.986, 9.48, 21.9], [10.72, 0.405, 20.066], [7.234, 9.158, 23.711], [8.984, 6.757, 21.708], [8.981, 1.507, 21.7], [10.656, 4.407, 18.233], [7.253, 2.857, 19.772], [8.886, 8.442, 18.049], [5.482, 8.011, 23.289], [10.793, 5.703, 19.969], [10.689, 8.214, 19.735], [1.982, 8.013, 23.292], [1.982, 4.234, 21.902], [1.481, 7.174, 14.597], [5.482, 9.482, 21.897], [8.982, 2.758, 23.286], [1.091, 1.12, 17.833], [8.983, 4.232, 21.9], [11.028, 3.764, 16.327], [9.007, 6.99, 19.554], [3.734, 1.466, 23.656], [3.737, 6.717, 23.664], [5.496, 5.681, 17.92], [7.233, 5.346, 22.191], [3.912, 8.161, 19.603], [10.584, 9.73, 18.224], [8.856, 0.495, 18.026], [5.48, 4.233, 21.901], [7.229, 6.718, 23.659], [7.232, 1.466, 23.654], [3.737, 2.916, 19.956], [2.041, 8.952, 18.285], [5.479, 6.758, 21.704], [3.703, 5.67, 19.988], [5.48, 1.507, 21.7], [10.729, 1.465, 23.659], [1.982, 9.482, 21.899], [3.732, 0.097, 22.185], [1.979, 6.76, 21.71], [5.619, 0.737, 14.968], [9.043, 1.808, 19.615], [8.984, 8.01, 23.29], [3.807, 4.344, 18.463], [3.731, 9.159, 23.712], [1.979, 1.51, 21.702], [5.481, 2.758, 23.286], [10.734, 9.157, 23.715], [10.73, 6.715, 23.668], [1.994, 7.266, 19.639], [10.732, 5.348, 22.194], [1.898, 1.845, 19.609], [1.981, 2.76, 23.288], [7.234, 0.095, 22.184], [3.731, 5.348, 22.193], [7.329, 9.613, 18.543], [1.849, 6.238, 17.822], [3.734, 0.368, 19.838], [7.225, 0.358, 20.12], [7.28, 4.22, 18.248], [5.566, 6.993, 19.556], [5.442, 1.713, 19.674], [7.232, 3.906, 23.714], [2.048, 3.465, 18.273], [8.916, 5.648, 18.016], [9.032, 3.167, 18.046], [3.569, 0.965, 16.932], [10.732, 3.905, 23.716], [4.001, 9.634, 18.0], [3.73, 3.906, 23.716], [3.732, 3.476, 16.203], [5.783, 8.446, 17.859], [5.53, 7.039, 15.858], [10.899, 9.156, 16.301], [0.404, 6.038, 13.0], [9.244, 2.104, 15.831], [8.599, 6.319, 13.408], [3.667, 8.397, 16.347], [5.269, 2.078, 16.381], [1.089, 1.404, 14.799], [6.933, -0.189, 13.913], [8.718, 0.356, 14.239], [5.397, 3.146, 18.22], [5.814, 0.534, 17.96], [1.997, 2.268, 16.283], [1.792, 7.73, 16.385], [6.886, 8.293, 14.141], [10.708, 2.998, 19.864], [0.46, 9.781, 13.894], [8.534, 8.647, 12.121]]}, "run_times": ["melt and quench of 2 cells with the learned potential PET-MAD, 64 runs (164 atoms): 2,154 to 6,388 s each on 4 vCPUs (AMD EPYC, Intel Xeon).", "r²SCAN relaxation, 127 runs (164 atoms): 113 to 1,072 s each on 16 vCPUs (AMD EPYC, Intel Xeon).", "HSE06 single point, 3 runs (164 atoms): 432 to 1,224 s each on 16 vCPUs (AMD EPYC, Intel Xeon)."]}